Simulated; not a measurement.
{"formula": "MnFe6Ga6", "space_group": "Immm", "property": "dilute substitutional solute", "of": {"solute": "Sn"}, "method": {"name": "r²SCAN supercell, relaxed in a fixed cell and corrected for its strain", "program": "dft", "known_error": "In pure non-magnetic metals, plain r²SCAN missed 22 measured heats of solution by 0.13 eV on average and up to 0.5, 32 changes of volume by 0.6 Å³ and up to 3.8, with transition metals' the worst, and 18 bindings with a vacancy by 0.07 eV and up to 0.2, and all three heats at saturation were 0.3 to 0.7 eV too high; no compound was checked; no magnet was checked in this functional."}, "notes": ["One atom of Sn took the place of one of Ga or Mn or Fe in a ferromagnetic supercell of 52 atoms that repeats every 9.8 Å, and the atoms were relaxed in the fixed cell. Each of six unlike sites was calculated.", "An element's sites are numbered in the order in which the structure lists them.", "The remaining notes are on the crystal's structure and ground state.", "r²SCAN can give a metal moments that are too large, or that the real one lacks, and can choose the wrong order."], "caution": "Some of these results are doubtful; see the notes after them.", "structure": {"cell": {"a": 4.951, "b": 8.422, "c": 8.55}, "sites": [["Mn", "2a", 0, 0, 0], ["Fe", "4h", 0, 0.2536, 0.5], ["Fe", "8k", 0.25, 0.25, 0.25], ["Ga", "4g", 0, 0.3086, 0], ["Ga", "4i", 0, 0, 0.3364], ["Ga", "4j", 0.5, 0, 0.1699]], "relaxed_in": "r²SCAN", "starting_structure": "a calculated one from the Alexandria database"}, "values": {"replaces": "Ga", "site": ["Ga", "4g", 0, 0.3086, 0], "heat_of_solution_from_its_element_eV": 0.47, "chemical_potential_of_the_replaced_atom_for_that_heat_from_its_element_eV": -0.14, "heat_of_solution_at_saturation_eV": 0.47, "change_of_volume_Å3_per_solute_atom": 6.7}, "ground_state": {"method": "r²SCAN", "program": "dft", "energy_above_hull_meV_per_atom": 0, "magnetic_order": "ferromagnetic"}, "notes_on_the_results": {"notes": ["Its heat of solution on Ga1 is 0.47 eV, counted from grey Sn (space group Fd-3m). That is for the growth of the host that favours the solute most, with a chemical potential, counted from the element at 0 K, of −0.14 eV for Ga, in equilibrium with solid Fe₃Ga from the Materials Project and solid MnGa from the Materials Project. The heat would be 0.51 eV on Ga2, 0.53 eV on Ga3, 1.22 eV on Mn, 1.82 eV on Fe2 and 1.85 eV on Fe1, in the growth that favours each. So those differences needn't be site preferences. The Sn prefers the site of Ga1 to that of Mn by 0.94 eV where the host is grown poorest in Ga, the site of Ga1 to that of Mn by 0.70 eV where it is poorest in Mn, and the site of Ga1 to that of Mn by 0.81 eV where it is poorest in Fe. None of the compounds of Sn that were calculated would form first in that growth, so the heat at saturation is the same. The higher the heat at saturation, the less dissolves. r²SCAN puts grey tin about 0.1 eV too low beside the metal, which raises a heat that is counted from it.", "With the Sn on Ga1, relaxing moves the nearest atoms: 6 Fe by 0.04 Å outwards; 1 Mn by 0.01 Å inwards. The Sn ends 0.23 Å off the site, and as nearest neighbours has 6 Fe at 2.62 Å, 1 Mn at 2.82 Å and 1 Ga at 2.95 Å. By the cell's stress and the host's bulk modulus, each atom of Sn would swell the crystal by 6.7 Å³, or 49% of a mean atom's volume. For the fixed cell's strain, 0.02 eV has been taken off its energy there. The Sn has next to no moment. It changes the crystal's net moment by +0.55 μB.", "On Ga2 the Sn would change the volume by +8.4 Å³, and has 6 Fe at 2.61 Å, 3 Ga at 2.89 Å and 1 Mn at 3.06 Å. On Ga3 it would change the volume by +8.6 Å³, and has 6 Fe at 2.60 Å, 3 Ga at 2.93 Å and 2 Mn at 3.02 Å. On Mn it would change the volume by +11.0 Å³, ends 0.52 Å off the site, and has 8 Ga at 2.64 to 3.01 Å and 6 Fe at 2.93 Å. On Fe2 it would change the volume by +16.0 Å³, and has 4 Fe at 2.53 Å and 6 Ga at 2.73 to 2.77 Å.", "No site between the atoms was calculated. Each cell was relaxed again after the Sn had been pushed 0.3 Å off its place, so that no symmetry could hold it. That lowered the cell's energy by 0.08 eV for the lone Sn on Mn, and the results above are for that form. A lower form may still have been missed. Zero-point motion and the entropy of vibrations are left out."]}, "run_times": {"this_property": ["Choice of a supercell: 2 s on 16 vCPUs (AMD EPYC).", "r²SCAN single point (13 atoms, 864 k-points, spin-polarised): 62 s on 4 vCPUs (AMD EPYC 9R45).", "r²SCAN single point, 9 runs (spin-polarised): from 45 s (13 atoms, 864 k-points) to 13 min (52 atoms, 6×6×6 k-mesh) on 16 vCPUs, summing to 55 min.", "r²SCAN relaxation in a fixed cell, 19 runs (52 atoms, 3×3×3 k-mesh, spin-polarised): from 47 s (4 steps) to 5.4 min (7 steps) on 16 vCPUs, summing to 44 min.", "Together these used 27 vCPU-hours.", "Its runs, timed or not, include those on the perfect crystal, but not any shared ones behind its elements' energies and its competing phases."]}}